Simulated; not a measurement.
{"formula": "ZrTiAs2", "space_group": "P-6m2", "property": "electric field gradients and quadrupole couplings", "method": {"name": "r²SCAN", "program": "dft", "known_error": "In our tests on 74 crystals, 83 quadrupole couplings of various elements lay typically 10% from the measured ones, and within 25% four times in five, though small ones can be far off."}, "notes": ["The gradients are for atoms at rest. Vzz is the tensor's principal value of largest size. A coupling is the size of eQVzz/h, for the isotope's tabulated quadrupole moment Q (Stone, IAEA, INDC(NDS)-0833, 2021). A site's number counts its element's sites in the structure's order."], "caution": "Some of these results are doubtful; see the notes after them.", "structure": {"cell": {"a": 3.741, "c": 12.456}, "sites": [["Zr", "2g", 0, 0, 0.3605], ["Ti", "2h", "1/3", "2/3", 0.1264], ["As", "1a", 0, 0, 0], ["As", "1d", "1/3", "2/3", 0.5], ["As", "2i", "2/3", "1/3", 0.2338]], "relaxed_in": "r²SCAN", "starting_structure": "a calculated one from the Open Quantum Materials Database"}, "values": {"sites": {"Zr": {"Vzz_1e21_V_per_m2": -2.78, "asymmetry": 0.0, "isotope": "91Zr", "quadrupole_coupling_size_MHz": 11.8, "highest_NQR_line_MHz": 3.55}, "Ti": {"Vzz_1e21_V_per_m2": -2.01, "asymmetry": 0.0, "isotope": "49Ti", "quadrupole_coupling_size_MHz": 12.0, "highest_NQR_line_MHz": 2.57}, "As1": {"Vzz_1e21_V_per_m2": -1.26, "asymmetry": 0.0, "Vzz_axis": "along c", "isotope": "75As", "quadrupole_coupling_size_MHz": 9.45, "highest_NQR_line_MHz": 4.73}, "As2": {"Vzz_1e21_V_per_m2": -0.37, "asymmetry": 0.0, "Vzz_axis": "along c", "isotope": "75As", "quadrupole_coupling_size_MHz": 2.79, "highest_NQR_line_MHz": 1.4}, "As3": {"Vzz_1e21_V_per_m2": 2.73, "asymmetry": 0.0, "Vzz_axis": "along c", "isotope": "75As", "quadrupole_coupling_size_MHz": 20.6, "highest_NQR_line_MHz": 10.3}}}, "ground_state": {"method": "r²SCAN", "program": "dft", "energy_above_hull_meV_per_atom": 10, "magnetic_order": "none"}, "notes_on_the_results": {"notes": ["At As2, a coarser mesh of k-points changes the gradient by 6%.", "By Löwdin's projections, As1's p orbital along the axis of Vzz holds 1.33 electrons, and the two across it 1.30 each on average; As2's p orbital along the axis of Vzz holds 1.32 electrons, and the two across it 1.29 each on average; As3's p orbital along the axis of Vzz holds 1.30 electrons, and the two across it 1.32 each on average. These counts move charge from anions to cations, so they compare only between sites with like neighbours, and to about 0.03 electron. In our tests an imbalance of under 0.2 electron followed the gradient poorly.", "At Zr and Ti, a coarser mesh of k-points may change the gradient by up to a quarter, or by 0.04 × 10²¹ V/m² where it is small."]}, "run_times": {"this_property": ["r²SCAN single point with electric field gradients (8 atoms, 3,388 k-points): 16 s on 16 vCPUs (AMD EPYC).", "r²SCAN single point with electric field gradients (8 atoms, 1,445 k-points): 52 s on 4 vCPUs (Intel Xeon).", "r²SCAN single point (8 atoms, 676 k-points): 49 s on 4 vCPUs (Intel Xeon).", "Together these used 11 vCPU-minutes."]}}